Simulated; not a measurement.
{"conductor": "Cu (fcc)", "grain_boundary": "asymmetric 45.0° boundary (4 -4 1)/(-1 -14 10) (Σ99)", "series": ["Asymmetric high-angle grain boundaries in Cu (fcc)", "The asymmetric 45.0° boundary (4 -4 1)/(-1 -14 10) (Σ99) in cubic conductors"], "method_of_the_energies": "Plane-wave PAW DFT in our DFT code, at 0 K, without vibrations or spin–orbit coupling. The periodic cell has 300 atoms, and two boundaries about 16 Å apart, which an inversion makes alike. r²SCAN relaxed its atoms (to 0.015 eV/Å, on a like mesh, and without the program's test for saddles) and its third vector. The energies are single points on a mesh of 64 k-points in the whole zone, in 2 layers along the normal, with a Gaussian smearing of 0.15 eV extrapolated to none, and with the search for lower electronic states on. Those in PBEsol and RPBE are on r²SCAN's structures, scaled evenly to each method's own bulk volume. The plane waves fade out smoothly around 450 eV in r²SCAN, 450 eV in PBEsol and 450 eV in RPBE. The boundary's energy is the excess over the perfect crystal, on the same k-points in the plane, so that much of their error cancels.", "method_of_the_resistance": "Landauer transmission at zero bias between two semi-infinite perfect crystals, from plane-wave PAW DFT in our DFT code, in r²SCAN, PBEsol and LAK (the meta-GGA of Lebeda, Aschebrock and Kümmel), all on one structure. The junction's potential comes from a slab of 439 atoms, with about 15 Å or more of each crystal, k-points that span 38 Å or more, a Gaussian smearing of 0.1 eV and no search for lower electronic states. Each crystal's potential comes from a bulk run of its own. The plane waves fade out smoothly around 450 eV in r²SCAN, 360 eV in PBEsol and 570 eV in LAK. The conductance per area, G, is averaged over the electrons' energies at 300 K, with the atoms at rest, and is summed over 58 inequivalent k-points in r²SCAN, on a fixed mesh of 14×8. With G₁ and G₂ the perfect crystals' ballistic conductances, the specific resistance is 1/G − (1/G₁ + 1/G₂)/2, a formula that takes the arriving electrons' directions to be randomised. 1 fΩ m² is 10⁻¹⁵ Ω m². The junction is one boundary of the periodic cell, cut midway to the next on each side, and not relaxed again. The program's second, refined self-consistent run was left out.", "structure_found_by": "Learned potentials only proposed the structures. 2 independent searches, and one more from their best, made 2,193 trials on the learned NEP89 and PET-MAD-XS, many with annealing, that varied the grains' slide and the boundary's number of atoms. The learned PET-MAD ranked the best. r²SCAN relaxed 5 candidates, and this is the lowest that ended soundly, as the relaxation's mesh ranked them. No larger repeat was tried, and the search kept the boundary to a layer about 10 Å thick.", "tests": "These tests began from our usual meshes, which have a single layer of k-points along the normal. We tested one randomly drawn high-angle boundary in each of nine conductors, in r²SCAN. Grains about 1.7 times as thick changed the energy by at most 3%. Outside MoSi2, they changed the resistance by 4% in Cu and by under 2% in the rest. In six, 18 Å of each crystal in place of 11, and a finer sum over k-points, each changed the resistance by under 1%. MoSi2's changed by 7% with a longer slab and by 2% with a finer sum. Searches twice as long, from other seeds, changed the energy by at most 1.9% for eight boundaries in elemental metals and eight in compounds, but two of their resistances by 5 and 9%. For one boundary each in CoAl, RhAl, IrAl, NiSi and NiSi2, 22 Å of each crystal in place of 15 changed the resistance by at most 0.4%, though a crystal's potential had strayed by up to 0.5 eV. On 15 ordered grain boundaries in 11 conductors, 25 Å of each crystal in the slab changed the resistance by at most 0.5%. As a second code, SIESTA with TBtrans repeated 21 of our smaller general boundaries and faults in PBEsol, on the same structures and by the same formula. Of those, 9 had guests, and all were drawn at random. Our DFT code's whole resistance differed from SIESTA's by a median 0.9%, and by at most 19%.", "lab_check": "This method missed its lab check. As a share of what measured polycrystals show for each boundary crossed, which is itself uncertain by up to twofold, the median resistance of three to five clean general boundaries was about 110% in Al, 30% in Cu and 30% in Ni. Against less certain measurements it was about 110% in Ag, 50% in Au and 90% in Mo. In Zn the search gave too few boundaries to compare. Earlier studies by this method missed too, as real boundaries in bulk metals resisted more than the calculated ones. These energies haven't been compared with measurements.", "geometry": {"chosen": "At random, from the boundaries with unlike planes on the two sides that fit a small periodic cell, are turned by over 15° and lie over 10° from a symmetric one, leaving out those near Σ3 to Σ11. It stands for a general boundary, but isn't a draw from a real film's.", "lower grain": {"plane": "(4 -4 1)", "along_x": "[1 1 0]"}, "upper grain": {"plane": "(-1 -14 10)", "along_x": "[4 -1 -1]"}, "disorientation_deg": 45.0, "that_smallest_equivalent_rotation's_axis_from_the_boundary's_normal_deg": 90, "sigma": 99, "largest_strain_of_either_grain_in_the_plane_percent": 0.0, "r²SCAN_lattice_constants_A": [3.576, 3.576, 3.576]}, "energy_J_m2": {"r²SCAN": 1.01, "PBEsol": 1.05, "RPBE": 0.82}, "resistance": {"r²SCAN": {"specific_resistance_fOhm_m2": 0.194, "conductance_per_fOhm_m2": 0.9485, "perfect_crystal's_ballistic_conductance_per_fOhm_m2": 1.16, "percent_of_channels_reflected": 18.4, "percent_that_must_reflect_for_want_of_a_channel_at_the_same_wavevector_of_this_cell": 3.0, "change_in_the_resistance_on_every_other_k_point_percent": 1.0}, "PBEsol": {"specific_resistance_fOhm_m2": 0.194, "conductance_per_fOhm_m2": 0.9501, "perfect_crystal's_ballistic_conductance_per_fOhm_m2": 1.16, "percent_of_channels_reflected": 18.4, "percent_that_must_reflect_for_want_of_a_channel_at_the_same_wavevector_of_this_cell": 3.0, "change_in_the_resistance_on_every_other_k_point_percent": 1.0}, "LAK": {"specific_resistance_fOhm_m2": 0.2, "conductance_per_fOhm_m2": 0.942, "perfect_crystal's_ballistic_conductance_per_fOhm_m2": 1.16, "percent_of_channels_reflected": 18.8, "percent_that_must_reflect_for_want_of_a_channel_at_the_same_wavevector_of_this_cell": 3.0, "change_in_the_resistance_on_every_other_k_point_percent": 0.2}}, "its_range_across_methods_as_percent_of_their_mean": 3.1, "resistivity_that_one_such_boundary_across_a_line_every_10_nm_would_add_uOhm_cm": {"r²SCAN": 1.94, "PBEsol": 1.94, "LAK": 2.0}, "resistance_over_that_of_a_wall_that_scatters_every_electron_at_random": {"r²SCAN": 0.23, "PBEsol": 0.23, "LAK": 0.23}, "another_form_of_this_boundary": {"about": "In r²SCAN, the next form, as the relaxation's mesh ranked them.", "energy_J_m2": 1.01, "specific_resistance_fOhm_m2": 0.209}, "the_boundary": {"about": "In r²SCAN, against the perfect crystal with as many atoms. An atom is disturbed if its dozen or so nearest neighbours lie, as a root mean square, over 0.25 Å from their places on either side.", "repeat's_area_A2": 110.2, "excess_volume_A3_per_A2": 0.26, "disturbed_atoms_per_nm2": 39.0, "thickness_of_their_layer_A": 5.9, "change_in_pairs_within_3.05_A_per_nm2": {"Cu–Cu": -18.2}, "shortest_distances_A": {"Cu–Cu": {"here": 2.27, "in_the_bulk": 2.53}}, "roomiest_hole's_distance_to_its_atoms_A": {"here": 1.96, "in_the_bulk": 1.79}}, "structure": {"repeat_in_the_plane_A": [[7.5851, 0.0, 0.0], [2.5284, 14.5244, 0.0]], "lower_crystal": {"fills_the_heights_below_A": 0.0, "vectors_A": [[2.5284, 0.0, 0.0], [0.0, 14.5244, 0.0], [-1.2642, -5.5017, 0.3112]], "atoms_A": [["Cu", 4.425, 2.751, -0.156]]}, "atoms_between_A": [["Cu", 5.69, 11.751, 0.072], ["Cu", 3.156, 11.754, 0.164], ["Cu", 8.224, 11.738, 0.214], ["Cu", 6.957, 6.292, 0.43], ["Cu", 1.899, 6.282, 0.484], ["Cu", 4.429, 6.271, 0.504], ["Cu", 3.16, 0.79, 0.714], ["Cu", 0.631, 0.778, 0.73], ["Cu", 5.677, 0.775, 0.859], ["Cu", 6.969, 9.778, 1.045], ["Cu", 4.424, 9.781, 1.063], ["Cu", 1.907, 9.763, 1.16], ["Cu", 8.221, 4.327, 1.332], ["Cu", 5.699, 4.306, 1.437], ["Cu", 3.167, 4.321, 1.466], ["Cu", 4.42, 13.302, 1.614], ["Cu", 6.97, 13.283, 1.719], ["Cu", 9.478, 13.301, 1.759], ["Cu", 5.7, 7.818, 1.99], ["Cu", 8.25, 7.808, 2.041], ["Cu", 3.173, 7.799, 2.085], ["Cu", 1.902, 2.35, 2.224], ["Cu", 6.945, 2.32, 2.318], ["Cu", 4.417, 2.354, 2.457], ["Cu", 5.71, 11.322, 2.542], ["Cu", 3.167, 11.307, 2.672], ["Cu", 8.265, 11.314, 2.723], ["Cu", 6.979, 5.862, 2.906], ["Cu", 1.917, 5.844, 3.019], ["Cu", 4.455, 5.834, 3.023], ["Cu", 3.167, 0.34, 3.084], ["Cu", 0.623, 0.332, 3.2], ["Cu", 5.649, 0.332, 3.366], ["Cu", 7.012, 9.35, 3.498], ["Cu", 4.445, 9.336, 3.554], ["Cu", 1.94, 9.335, 3.743], ["Cu", 8.247, 3.884, 3.757], ["Cu", 5.704, 3.865, 3.956], ["Cu", 4.445, 12.874, 4.059], ["Cu", 3.187, 3.934, 4.061], ["Cu", 7.014, 12.831, 4.204], ["Cu", 9.541, 12.911, 4.3], ["Cu", 5.755, 7.384, 4.475], ["Cu", 1.94, 1.899, 4.585], ["Cu", 8.29, 7.365, 4.593], ["Cu", 3.174, 7.3, 4.616], ["Cu", 6.939, 1.846, 4.773], ["Cu", 5.776, 10.913, 4.945], ["Cu", 4.452, 2.006, 5.122], ["Cu", 3.249, 10.901, 5.225], ["Cu", 8.368, 10.965, 5.311], ["Cu", 7.031, 5.42, 5.32], ["Cu", 5.721, 14.487, 5.384], ["Cu", 4.555, 5.444, 5.622], ["Cu", 1.937, 5.41, 5.678], ["Cu", 0.773, 0.003, 5.73], ["Cu", 7.091, 9.013, 5.881], ["Cu", 8.131, 14.299, 5.906], ["Cu", 4.425, 8.81, 5.98], ["Cu", 0.751, 3.383, 6.074], ["Cu", 1.967, 8.852, 6.405], ["Cu", 4.629, 12.547, 6.478], ["Cu", 5.876, 3.489, 6.524], ["Cu", 9.746, 12.659, 6.884], ["Cu", 2.544, 1.878, 6.916], ["Cu", 6.136, 7.174, 6.973], ["Cu", 6.934, 1.312, 7.164], ["Cu", 7.276, 12.137, 7.17], ["Cu", 5.624, 10.424, 7.223], ["Cu", 3.203, 6.737, 7.23], ["Cu", 3.679, 4.047, 7.505], ["Cu", 6.098, 14.193, 7.605], ["Cu", 7.37, 5.144, 7.636], ["Cu", 3.3, 10.642, 7.736], ["Cu", 7.78, 9.68, 8.075], ["Cu", 4.743, 1.757, 8.093], ["Cu", 8.538, 7.255, 8.216], ["Cu", 0.663, 2.895, 8.307], ["Cu", 1.3, 0.319, 8.351], ["Cu", 4.419, 8.468, 8.377], ["Cu", 8.329, 13.965, 8.531], ["Cu", 5.1, 5.874, 8.645], ["Cu", 1.887, 4.955, 8.847], ["Cu", 4.762, 12.533, 8.857], ["Cu", 9.002, 11.568, 9.003], ["Cu", 5.998, 3.625, 9.092], ["Cu", 2.228, 9.126, 9.343], ["Cu", 2.733, 2.474, 9.361], ["Cu", 5.669, 10.306, 9.488], ["Cu", 6.509, 7.938, 9.514], ["Cu", 6.895, 1.33, 9.634], ["Cu", 3.095, 6.839, 9.786], ["Cu", 3.525, 0.152, 9.869], ["Cu", 2.691, 13.445, 9.978], ["Cu", 7.316, 5.633, 10.012], ["Cu", 6.935, 12.352, 10.069], ["Cu", 3.916, 4.442, 10.241], ["Cu", 3.48, 11.072, 10.359], ["Cu", 7.789, 9.964, 10.581], ["Cu", 0.585, 3.333, 10.604], ["Cu", 4.797, 2.113, 10.708], ["Cu", 4.348, 8.755, 10.824], ["Cu", 1.411, 0.939, 10.891], ["Cu", 8.58, 7.594, 10.904], ["Cu", 8.178, 14.287, 11.105], ["Cu", 5.206, 6.427, 11.132], ["Cu", 4.789, 13.087, 11.306], ["Cu", 1.852, 5.282, 11.392], ["Cu", 8.998, 11.936, 11.517], ["Cu", 6.037, 4.098, 11.607], ["Cu", 5.644, 10.787, 11.799], ["Cu", 2.69, 2.916, 11.853], ["Cu", 2.254, 9.561, 11.913], ["Cu", 6.485, 8.412, 12.067], ["Cu", 6.897, 1.756, 12.087], ["Cu", 3.524, 0.575, 12.284], ["Cu", 3.095, 7.227, 12.318], ["Cu", 2.686, 13.919, 12.454], ["Cu", 7.317, 6.067, 12.511], ["Cu", 6.905, 12.755, 12.637], ["Cu", 3.948, 4.899, 12.748], ["Cu", 3.514, 11.561, 12.859], ["Cu", 8.161, 3.741, 13.02], ["Cu", 7.749, 10.397, 13.071], ["Cu", 4.792, 2.558, 13.202], ["Cu", 4.368, 9.217, 13.277], ["Cu", 1.419, 1.382, 13.397], ["Cu", 8.573, 8.036, 13.443], ["Cu", 5.634, 0.204, 13.601], ["Cu", 5.216, 6.875, 13.645], ["Cu", 4.79, 13.55, 13.797], ["Cu", 1.838, 5.702, 13.897], ["Cu", 9.003, 12.38, 14.008], ["Cu", 6.053, 4.537, 14.112], ["Cu", 5.633, 11.213, 14.23], ["Cu", 2.687, 3.365, 14.339], ["Cu", 2.258, 10.022, 14.402], ["Cu", 6.896, 2.192, 14.56], ["Cu", 6.477, 8.854, 14.585], ["Cu", 3.525, 1.017, 14.755], ["Cu", 3.099, 7.677, 14.809], ["Cu", 2.684, 14.363, 14.935], ["Cu", 7.316, 6.508, 15.023], ["Cu", 6.897, 13.189, 15.141], ["Cu", 3.948, 5.343, 15.245], ["Cu", 3.523, 12.014, 15.349], ["Cu", 8.158, 4.172, 15.495], ["Cu", 7.739, 10.839, 15.554], ["Cu", 4.793, 3.003, 15.692], ["Cu", 4.366, 9.662, 15.755]], "upper_crystal": {"fills_the_heights_above_A": 15.819, "vectors_A": [[7.5851, 0.0, 0.0], [2.5284, 14.5244, 0.0], [-0.4214, 6.6754, 0.1037]], "atoms_A": [["Cu", 9.003, 1.819, 15.871]]}}, "notes_on_the_results": {"doubts": ["In r²SCAN another form, within 0.01 J/m² of this one, resists 8% more."]}, "run_times": ["r²SCAN relaxation of the bulk, in our DFT code (1 atoms): 6 s on 16 vCPUs (AMD EPYC).", "search for the boundary's low forms, on the learned potentials NEP89, PET-MAD-XS and PET-MAD, 3 runs: 2,477 to 2,536 s each on 32 vCPUs (AMD EPYC, Intel Xeon).", "r²SCAN relaxation of a form of the boundary, in our DFT code, 5 runs (286 to 301 atoms): 48 to 62 s each on one H100.", "r²SCAN single points of the grains' perfect crystals, in our DFT code, 2 runs (1 atoms): 24 to 50 s each on 16 vCPUs (AMD EPYC, Intel Xeon).", "r²SCAN single point of the bicrystal, in our DFT code, 2 runs (300 to 301 atoms): 155 to 352 s each on one H100.", "PBEsol relaxation of the bulk, in our DFT code (1 atoms): 6 s on 16 vCPUs (AMD EPYC).", "PBEsol single point of the bicrystal, in our DFT code (300 atoms): 85 s on one H100.", "PBEsol single points of the grains' perfect crystals, in our DFT code (1 atoms): 17 s on one H100.", "RPBE relaxation of the bulk, in our DFT code (1 atoms): 6 s on 16 vCPUs (AMD EPYC).", "RPBE single point of the bicrystal, in our DFT code (300 atoms): 108 s on one H100.", "RPBE single points of the grains' perfect crystals, in our DFT code (1 atoms): 43 s on 16 vCPUs (Intel Xeon 6975P-C).", "r²SCAN transmission in our DFT code, 2 runs (439 to 441 atoms): 306 to 312 s each on one H100.", "PBEsol transmission in our DFT code (439 atoms): 260 s on one H100.", "LAK transmission in our DFT code (439 atoms): 523 s on one H100."]}